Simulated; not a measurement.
{"formula": "CsAlCl4", "space_group": "Pnma", "property": "surface energy and band edges", "of": {"face": "(0 0 1)", "termination": "Cl, with Cl at 0.18 Å and CsCl2 at 1.05 Å beneath it as cut"}, "method": {"name": "r²SCAN+rVV10 on a slab, with HSE06 for the band edges that are marked so", "program": "dft", "known_error": "In our tests on ten faces, ionisation energies were on average 0.4 eV off in HSE06 and 0.8 in r²SCAN, and up to 1.1 and 1.7 too low (MgO), and seven faces' affinities 0.3 and 0.4 eV off on average, and up to 0.9 and 1.2; the surface energy is untested."}, "notes": ["The band edges are the crystal's own, and leave out the face's states in the gap.", "The cut breaks 9.9 Cs–Cl (3.53 to 3.74 Å) bonds per nm², for the two new faces together.", "The slab is bare and stoichiometric. A learned potential (PET-OMat) chose its cut and starting positions, from which r²SCAN+rVV10 relaxed it, with its middle held. A reconstruction may have been missed.", "The remaining notes are on the crystal's structure and ground state.", "The gap of a halide in r²SCAN+rVV10 is typically 25 to 35% too narrow, by our tests."], "caution": "Some of these results are doubtful; see the notes after them.", "structure": {"cell": {"a": 11.567, "b": 6.985, "c": 9.224}, "sites": [["Cs", "4c", 0.1799, 0.25, 0.1698], ["Al", "4c", 0.0736, 0.25, 0.6935], ["Cl", "4c", 0.2226, 0.25, 0.5555], ["Cl", "4c", 0.4148, 0.25, 0.9251], ["Cl", "8d", 0.0832, 0.0032, 0.8316]], "relaxed_in": "r²SCAN+rVV10", "starting_structure": "a measured one from the Crystallography Open Database", "slab": {"atoms": 72, "thickness_A": 27.7, "surface_cell": {"a": 6.98, "b": 11.57, "gamma": 90.0}}}, "values": {"surface_energy_J_per_m2": 0.14, "ionisation_energy_eV": 8.09, "electron_affinity_eV": 1.86, "ionisation_energy_hse06_eV": 8.71, "electron_affinity_hse06_eV": 1.72, "gap_at_face_eV": 6.06, "filled_surface_states_above_valence_top_eV": 0.17, "tensile_surface_stress_averaged_over_directions_N_per_m": 0.1, "outer_atoms_move_out_from_slab_middle_A": {"Cl": 0.08}}, "ground_state": {"method": "r²SCAN+rVV10", "program": "dft", "energy_above_hull_meV_per_atom": 0, "magnetic_order": "none"}, "notes_on_the_results": {"notes": ["The gap is wider than any in our tests, so the band edges may be off by more than in those."]}, "run_times": {"this_property": ["The learned potential PET-OMat, first guess at the structure, which DFT may not use (24 atoms): 14 s on 4 vCPUs (AMD EPYC).", "The learned potential PET-OMat, screening and relaxations of candidate slabs, 4 runs (at most 128 atoms): from 63 s (1 face) to 7.8 min (13 faces) on 16 vCPUs (Intel Xeon), summing to 12 min.", "r²SCAN+rVV10 relaxation in a fixed cell, 6 runs (6 k-points, cell with vacuum): from 15 s (24 atoms, 7 steps) to 48 s (48 atoms, 7 steps) on 16 vCPUs, summing to 3.4 min.", "r²SCAN+rVV10 single point, 6 runs (cell with vacuum): from 14 s (48 atoms, 4 k-points) to 32 s (72 atoms, 6 k-points) on 16 vCPUs, summing to 2.2 min.", "r²SCAN+rVV10 single point, 5 runs (24 atoms): from 17 s (3×3×3 k-mesh) to 45 s (9 k-points, cell with vacuum) on 4 vCPUs (Intel Xeon), summing to 2.4 min.", "r²SCAN+rVV10 single point with band energies, 2 runs (bands at 14 k-points, cell with vacuum): 55 s (72 atoms, 6 k-points) and 60 s (48 atoms, 9 k-points) on 16 vCPUs (Intel Xeon).", "r²SCAN+rVV10 single point with band energies, 2 runs (24 atoms, bands at 1 k-point): 17 s (12 k-points) and 19 s (8 k-points) on 4 vCPUs (Intel Xeon).", "HSE06 single point (24 atoms, 8 k-points): 14 s on 32 vCPUs (Intel Xeon).", "HSE06 single point, 2 runs (4 k-points, cell with vacuum): 23 s (24 atoms) and 77 s (48 atoms) on 16 vCPUs (Intel Xeon).", "Together these used 6.1 vCPU-hours.", "These runs were for 4 cuts of its faces together."]}}